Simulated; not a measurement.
{"formula": "OsO4", "space_group": "C2/c", "property": "relaxed structure and ground state", "method": {"name": "B3LYP", "program": "dft", "in_general": "The crystal is relaxed with density functional theory in a plane-wave PAW code, using B3LYP, a hybrid functional that was fitted to molecules, with a fifth of exact exchange, with spin. DFT starts from a learned potential's guess (PET-MAD or PET-OMat) where that lies near the starting structure, and from the starting structure too where the guess goes far. A few collinear magnetic orders are tried wherever a moment survives, and the relaxation keeps the starting symmetry unless such an order lowers it. All this is at 0 K, for perfectly ordered crystals, without zero-point energy, spin–orbit coupling, a Hubbard U or long-range dispersion forces. Here r²SCAN relaxes each crystal first and searches its magnetic orders. B3LYP then relaxes it again on a coarser k-mesh, and its energy is corrected to the usual mesh by the change that r²SCAN shows between the two. In HSE06, where we tested it, that leaves an error of about 2 meV per atom in an insulator, and up to 20 in a metal. Where both functionals give a crystal no moments and a gap of over 0.15 eV, and r²SCAN shows that the coarser mesh displaces its structure, that is corrected in the same way.", "caveats": ["An early structure has it in C2. This is the later one, in C2/c."]}, "caution": "Some of these results are doubtful; see the notes after them.", "structure": {"cell": {"a": 10.199, "b": 6.489, "c": 8.733, "beta": 113.41}, "sites": [["Os", "4e", 0, 0.2614, 0.25], ["O", "8f", 0.1026, 0.1102, 0.412], ["O", "8f", 0.1067, 0.4125, 0.1896]], "relaxed_in": "B3LYP", "starting_structure": "a calculated one from the Materials Project", "before_relaxation": {"space_group": "C2/c", "cell": {"a": 9.322, "b": 4.436, "c": 8.466, "beta": 116.43}, "sites": [["Os", "4e", 0, 0.2467, 0.25], ["O", "8f", 0.1172, 0.0232, 0.4252], ["O", "8f", 0.1192, 0.47, 0.1927]]}}, "values": {"volume_Å3_per_atom": 26.52, "density_g_per_cm3": 3.18, "formation_energy_eV_per_atom": -1.002, "band_gap_eV": 5.46, "least_direct_gap_eV": 5.48, "magnetic_order": "none"}, "notes_on_the_results": {"notes": ["Relaxed OsO₄: space group C2/c, 10 atoms in the primitive cell, 26.52 Å³ per atom, 3.18 g/cm³", "Neighbours: Os has 4 O at 1.70 Å [OsO₄ tetrahedron]. O1 has 1 Os at 1.70 Å. O2 has 1 Os at 1.70 Å.", "The strongest bonds, judged by their lengths, form separate OsO₄ groups, and the shortest contact between those is O–O at 3.32 Å.", "Formation energy: −1.002 eV per atom, from hcp Os (space group P6_3/mmc) and O₂ molecules.", "Magnetism: no moments.", "r²SCAN had relaxed the crystal to 16.14 Å³ per atom.", "Band gap (B3LYP): 5.46 eV, indirect, from the zone-boundary point k = (0.5, 0.5, −0.5) to the zone-boundary point k = (1, 0, 0). The least direct gap is 5.48 eV, at Γ. On this structure r²SCAN's gap is 4.11 eV, and its least direct gap is 4.14 eV. Here k is in the reciprocal axes of the conventional cell."], "on_the_method": {"caveats": ["Its layers, chains or molecules are all but unbound in this functional, so its volume probably depends on where the relaxation stopped."]}}, "run_times": {"this_calculation": ["r²SCAN single point, 3 runs (10 atoms): from 4 s (15 k-points) to 9 s (144 k-points) on 4 vCPUs (Intel Xeon), summing to 21 s.", "r²SCAN relaxation (10 atoms, 64 k-points, 8 steps): 22 s on 4 vCPUs (Intel Xeon).", "r²SCAN relaxation (10 atoms, 240 k-points, 2 steps): 6 s on 16 vCPUs (AMD EPYC).", "B3LYP relaxation, 2 runs (10 atoms): 13 s (15 k-points, 2 steps) and 71 s (25 k-points, 19 steps) on 16 vCPUs (AMD EPYC).", "r²SCAN single point with band energies (10 atoms, 45 k-points, bands at 78 k-points): 7 s on 16 vCPUs (AMD EPYC).", "r²SCAN single point with band energies (10 atoms, 45 k-points, bands at 29 k-points): 6 s on 4 vCPUs (Intel Xeon).", "B3LYP single point with band energies (10 atoms, 18 k-points, bands at 3 k-points): 11 s on 16 vCPUs (AMD EPYC).", "Together these used 32 vCPU-minutes."]}}